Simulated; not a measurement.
{"material": "Sc6Pb5", "space_group": "Ibam (72)", "method": "Plane-wave PAW DFT in our DFT code, on a perfect, fully ordered crystal, which may really be disordered, or stable only at another pressure or temperature. The main method, r²SCAN, relaxed it at 0 K within its space group, and searched its primitive cell for a lower electronic or magnetic state. Its Fermi surface is in r²SCAN, PBEsol, LAK (the meta-GGA of Lebeda, Aschebrock and Kümmel), HSE06 and r²SCAN with spin–orbit coupling, all from that structure and any moments, with no further search. Spin–orbit coupling is left out unless it's named. The interpolated bands were cut into sheets at a row of energies, for a thermal mean at 295 K, and Chambers's formula was summed over the electrons' semiclassical orbits on them, without magnetic breakdown. Except in any section on phonons, the scattering isn't calculated. Every state is assumed to have either the same mean free path λ or the same relaxation time, whose size then cancels from the weak-field Hall coefficient. In r²SCAN, PBEsol, LAK, HSE06 and r²SCAN with spin–orbit coupling the sheets are the program's coarser ones, since the run with the usual ones failed. The Hall tensors for assumed scattering in r²SCAN, PBEsol, LAK, HSE06 and r²SCAN with spin–orbit coupling, at 295 K, and any bands' parts of them, come instead from further runs, in which our own code summed the weak-field limit of Chambers's formula over the sheets' triangles, with no orbits. Those sheets were cut at the usual accuracy.", "definitions": "The Hall tensor R is that of E = (R B) × J, and is negative for electrons. Its mean is a third of its trace. The Hall density is 1/|eR|, from that mean, and counts the carriers only for a single round pocket. ρλ is the resistivity times an equal path, and its mean is that of the mean conductivity. The Hall mobility is the size of the mean R over the mean resistivity, so in an anisotropic metal it mixes directions. It's left out where the anisotropy is extreme, or puts it above the mobility for every choice of axes. The ballistic conductance is per area of the named plane. x lies along a, y in the plane of a and b, and z at right angles to both.", "tests": "Our tests, as shares of a Hall tensor's largest component (or of 0.5e-10 m³/C, if that is more), for assumed scattering: in the main method, finer meshes and sheets moved about 4,000 metals' tensors at 0 K by a median 0.3%, about one in 100 by over 10%, and the worst by 56%. Our own sum over the triangles stands in for the orbits where the usual sheets failed, where ρλ differs over tenfold between directions, or where the tensors at 0 and 295 K lie very far apart. In PBEsol, VASP with BoltzTraP2 repeated 131 cells of up to 8 atoms within a median 2.5% for equal paths and 5% for equal times, though a tenth were over about 20% off, and the worst 73%. The finer settings moved the mean transverse magnetoresistance at 100 T nm by a median 0.3% of itself and up to 20%, where it's over 0.001%. HSE06's k-mesh is twice as coarse as the others', and neither it nor the phonons' meshes were tested.", "lab_check": "Our Hall coefficients missed their lab check, which was fixed beforehand for equal paths. In 15 nonmagnetic compounds at room temperature, two of them silicides and none an aluminide, the main method's differed from the measured ones by a median 59%, with one sign wrong, and 5 of 14 elements' signs were wrong too. For equal times the compounds' differed by 57%, with no sign wrong. With the phonons' own scattering they differed by 39%, with no sign wrong, in the 14 that gave a value. Most of the measurements are of films or were read off figures, and three doubtful ones were left out. Other studies of three of our worst misses, which we looked for only afterwards, differ from those used by up to tenfold and lie nearer to ours, so these figures may overstate our errors up to twofold.", "doubts": ["Some of these results are doubtful; see the notes after them."], "with_the_phonons'_scattering": "Its phonons weren't calculated, so its stability is unchecked too.", "Hall_coefficient_at_295_K_for_assumed_scattering_1e-10_m3_C": {"r²SCAN": {"equal_mean_free_paths": {"field along a": 10.3, "field along b": 12.1, "field along c": 1.28, "mean": 7.9}, "equal_relaxation_times": {"field along a": 16.1, "field along b": 14.1, "field along c": -0.418, "mean": 9.93}}, "PBEsol": {"equal_mean_free_paths": {"field along a": 9.28, "field along b": 15.9, "field along c": 3.45, "mean": 9.54}, "equal_relaxation_times": {"field along a": 11.1, "field along b": 10.8, "field along c": 0.718, "mean": 7.55}}, "LAK": {"equal_mean_free_paths": {"field along a": 9.79, "field along b": 10.0, "field along c": 3.91, "mean": 7.91}, "equal_relaxation_times": {"field along a": 14.8, "field along b": 8.49, "field along c": 2.12, "mean": 8.48}}, "HSE06": {"equal_mean_free_paths": {"field along a": 7.67, "field along b": 13.0, "field along c": 0.18, "mean": 6.96}, "equal_relaxation_times": {"field along a": 16.7, "field along b": 16.2, "field along c": -0.783, "mean": 10.7}}, "r²SCAN with spin–orbit coupling": {"equal_mean_free_paths": {"field along a": 19.6, "field along b": 6.14, "field along c": -8.47, "mean": 5.75}, "equal_relaxation_times": {"field along a": 26.0, "field along b": 2.16, "field along c": -11.6, "mean": 5.54}}}, "its_mean_for_equal_paths": {"sign": "All 5 methods with a value have it positive, though they share that assumption.", "range_across_methods_1e-10_m3_C": 3.79, "as_percent_of_their_mean_size": 50.0}, "from_that_mean": {"r²SCAN": {"sign": "as of holes", "Hall_density_1e22_per_cm3": 0.79, "Hall_density_per_atom": 0.194, "Hall_mobility_for_each_nm_of_path_cm2_V_s": 1.87}, "PBEsol": {"sign": "as of holes", "Hall_density_1e22_per_cm3": 0.654, "Hall_density_per_atom": 0.161, "Hall_mobility_for_each_nm_of_path_cm2_V_s": 2.32}, "LAK": {"sign": "as of holes", "Hall_density_1e22_per_cm3": 0.789, "Hall_density_per_atom": 0.194, "Hall_mobility_for_each_nm_of_path_cm2_V_s": 1.88}, "HSE06": {"sign": "as of holes", "Hall_density_1e22_per_cm3": 0.897, "Hall_density_per_atom": 0.22, "Hall_mobility_for_each_nm_of_path_cm2_V_s": 1.59}, "r²SCAN with spin–orbit coupling": {"sign": "as of holes", "Hall_density_1e22_per_cm3": 1.09, "Hall_density_per_atom": 0.267, "Hall_mobility_for_each_nm_of_path_cm2_V_s": 0.898}}, "by_band_in_r²SCAN_for_equal_paths": {"about": "The bands near the Fermi level, upwards in energy, but for those with next to no part. Two that a screw axis sticks together on a face of the zone count as one.", "bands": [{"percent_of_the_conductivity": 0.2, "part_of_the_mean_Hall_coefficient_1e-10_m3_C": 0.179}, {"percent_of_the_conductivity": 8.7, "part_of_the_mean_Hall_coefficient_1e-10_m3_C": 5.41}, {"percent_of_the_conductivity": 43.1, "part_of_the_mean_Hall_coefficient_1e-10_m3_C": 14.1}, {"percent_of_the_conductivity": 47.9, "part_of_the_mean_Hall_coefficient_1e-10_m3_C": -11.7}, {"percent_of_the_conductivity": 0.0, "part_of_the_mean_Hall_coefficient_1e-10_m3_C": -0.035}]}, "magnetoresistance": {"about": "The rise of the resistivity in a field, in % and to no finer than 0.001, for equal paths. It depends only on the field times the path. A mean is over fields and currents along x, y and z. These values have no lab check.", "transverse_mean": {"r²SCAN": {"100 T nm": 4.5, "1000 T nm": 97.0}, "PBEsol": {"100 T nm": 5.1, "1000 T nm": 110.0}, "LAK": {"100 T nm": 4.7, "1000 T nm": 99.0}, "HSE06": {"100 T nm": 3.8, "1000 T nm": 81.0}, "r²SCAN with spin–orbit coupling": {"100 T nm": 3.2, "1000 T nm": 100.0}}, "longitudinal_mean": {"r²SCAN": {"100 T nm": 1.9, "1000 T nm": 25.0}, "PBEsol": {"100 T nm": 2.1, "1000 T nm": 27.0}, "LAK": {"100 T nm": 2.1, "1000 T nm": 26.0}, "HSE06": {"100 T nm": 1.8, "1000 T nm": 26.0}, "r²SCAN with spin–orbit coupling": {"100 T nm": 1.0, "1000 T nm": 17.0}}, "in_r²SCAN_at_100_T_nm": {"field along x": {"current along x": 2.1, "current along y": 3.4, "current along z": 4.3}, "field along y": {"current along x": 4.0, "current along y": 1.4, "current along z": 4.9}, "field along z": {"current along x": 5.9, "current along y": 4.4, "current along z": 2.3}}}, "Fermi_surface": {"r²SCAN": {"rho_lambda_1e-16_ohm_m2": {"along a": 42.0, "along b": 42.0, "along c": 42.9, "mean": 42.3}, "mean_speed_1e5_m_s": 2.26, "ballistic_conductance_1e15_S_m2": {"(001)": 0.168, "(100)": 0.172, "(010)": 0.165, "(110)": 0.177, "(101)": 0.174, "(011)": 0.174, "(111)": 0.176}}, "PBEsol": {"rho_lambda_1e-16_ohm_m2": {"along a": 41.4, "along b": 41.5, "along c": 40.6, "mean": 41.2}, "mean_speed_1e5_m_s": 1.98, "ballistic_conductance_1e15_S_m2": {"(001)": 0.175, "(100)": 0.177, "(010)": 0.168, "(110)": 0.18, "(101)": 0.181, "(011)": 0.18, "(111)": 0.183}}, "LAK": {"rho_lambda_1e-16_ohm_m2": {"along a": 39.7, "along b": 43.2, "along c": 43.5, "mean": 42.1}, "mean_speed_1e5_m_s": 2.33, "ballistic_conductance_1e15_S_m2": {"(001)": 0.166, "(100)": 0.18, "(010)": 0.164, "(110)": 0.181, "(101)": 0.178, "(011)": 0.172, "(111)": 0.179}}, "HSE06": {"rho_lambda_1e-16_ohm_m2": {"along a": 43.8, "along b": 43.4, "along c": 44.5, "mean": 43.9}, "mean_speed_1e5_m_s": 2.88, "ballistic_conductance_1e15_S_m2": {"(001)": 0.161, "(100)": 0.164, "(010)": 0.159, "(110)": 0.169, "(101)": 0.168, "(011)": 0.168, "(111)": 0.17}}, "r²SCAN with spin–orbit coupling": {"rho_lambda_1e-16_ohm_m2": {"along a": 61.4, "along b": 64.4, "along c": 66.4, "mean": 64.0}, "mean_speed_1e5_m_s": 1.54, "ballistic_conductance_1e15_S_m2": {"(001)": 0.107, "(100)": 0.116, "(010)": 0.11, "(110)": 0.117, "(101)": 0.117, "(011)": 0.111, "(111)": 0.118}}}, "at_0_K": {"Hall_coefficient_1e-10_m3_C": {"r²SCAN": {"equal_mean_free_paths": {"field along a": 2.99, "field along b": 10.4, "field along c": -0.444, "mean": 4.32}, "equal_relaxation_times": {"field along a": 21.0, "field along b": 20.2, "field along c": -7.01, "mean": 11.4}}, "PBEsol": {"equal_mean_free_paths": {"field along a": 16.8, "field along b": 41.3, "field along c": 3.53, "mean": 20.5}, "equal_relaxation_times": {"field along a": 21.8, "field along b": 30.8, "field along c": -3.22, "mean": 16.5}}, "LAK": {"equal_mean_free_paths": {"field along a": 8.68, "field along b": 28.2, "field along c": 8.01, "mean": 14.9}, "equal_relaxation_times": {"field along a": 23.4, "field along b": 21.0, "field along c": -2.52, "mean": 14.0}}, "HSE06": {"equal_mean_free_paths": {"field along a": 5.14, "field along b": 7.76, "field along c": -3.05, "mean": 3.29}, "equal_relaxation_times": {"field along a": 18.1, "field along b": 18.4, "field along c": -5.36, "mean": 10.4}}, "r²SCAN with spin–orbit coupling": {"equal_mean_free_paths": {"field along a": 44.8, "field along b": 57.5, "field along c": -20.0, "mean": 27.5}, "equal_relaxation_times": {"field along a": 52.8, "field along b": 35.8, "field along c": -18.6, "mean": 23.4}}}, "largest_change_of_a_component_with_finer_meshes_and_sheets_in_r²SCAN": {"equal_mean_free_paths": {"1e-10_m3_C": 0.033, "percent_of_the_largest_component": 0.3}, "equal_relaxation_times": {"1e-10_m3_C": 0.12, "percent_of_the_largest_component": 0.6}}}, "copper_calculated_likewise": {"Hall_coefficient_at_295_K_1e-10_m3_C": {"with_the_phonons'_scattering": {"r²SCAN": -0.399, "PBEsol": -0.389, "RPBE": -0.477}, "equal_mean_free_paths": {"r²SCAN": -0.357, "PBEsol": -0.358, "LAK": -0.35, "HSE06": -0.375}, "equal_relaxation_times": {"r²SCAN": -0.452, "PBEsol": -0.453, "LAK": -0.444, "HSE06": -0.472}}, "transverse_magnetoresistance_at_100_T_nm_percent": {"r²SCAN": 0.027, "PBEsol": 0.027, "LAK": 0.027, "HSE06": 0.028}}, "structure_in_r²SCAN": {"conventional_cell": {"lengths_A": [8.9543, 19.3627, 6.2351], "angles_deg": [90.0, 90.0, 90.0]}, "primitive_vectors_A": [[-4.4771, 9.6814, 3.1176], [4.4771, -9.6814, 3.1176], [4.4771, 9.6814, -3.1176]], "fractional_sites": [["Sc", 0.5545, 0.25, 0.3045], ["Sc", 0.9455, 0.25, 0.6955], ["Sc", 0.4455, 0.75, 0.6955], ["Sc", 0.0545, 0.75, 0.3045], ["Sc", 0.1426, 0.1113, 0.2539], ["Sc", 0.8574, 0.8887, 0.7461], ["Sc", 0.6426, 0.3887, 0.0313], ["Sc", 0.3574, 0.6113, 0.9687], ["Sc", 0.4404, 0.2332, 0.6736], ["Sc", 0.5596, 0.7668, 0.3264], ["Sc", 0.9404, 0.2668, 0.2072], ["Sc", 0.0596, 0.7332, 0.7928], ["Pb", 0.25, 0.25, 0.0], ["Pb", 0.75, 0.75, 0.0], ["Pb", 0.5759, 0.1015, 0.6774], ["Pb", 0.4241, 0.8985, 0.3226], ["Pb", 0.0759, 0.3985, 0.4745], ["Pb", 0.9241, 0.6015, 0.5255], ["Pb", 0.7939, 0.1963, 0.9902], ["Pb", 0.2061, 0.8037, 0.0098], ["Pb", 0.2939, 0.3037, 0.5975], ["Pb", 0.7061, 0.6963, 0.4025]]}, "notes_on_the_results": {"doubts": ["In HSE06 the program warned of a possible lower state, with a gap or unpaired spins, though true metals can get that warning too. None was searched for.", "For a field along at least one axis, the Hall coefficient's sign depends on the scattering."]}, "run_times": ["relaxation of the crystal in our DFT code, with no result as it ran out of memory: 314 s on 32 vCPUs (AMD EPYC 9755).", "relaxation of the crystal in our DFT code, with no result as it ran out of memory: 2,124 s on 60 vCPUs (AMD EPYC).", "r²SCAN relaxation of the crystal, with a search for lower electronic states, in our DFT code (22 atoms): 678 s on 32 vCPUs (AMD EPYC 9755).", "r²SCAN Fermi sheets at 295 K, with their orbits in a magnetic field, in our DFT code, in which at least one calculation stopped for want of memory: 606 s on 16 vCPUs (Intel Xeon).", "r²SCAN Fermi sheets at 295 K, with their orbits in a magnetic field, in our DFT code (22 atoms): 558 s on 16 vCPUs (Intel Xeon).", "r²SCAN Fermi sheets at 0 K, with their orbits in a magnetic field, in our DFT code, 2 runs (22 atoms): 316 to 406 s each on 16 vCPUs (AMD EPYC 9755, Intel Xeon).", "PBEsol Fermi sheets at 295 K, with their orbits in a magnetic field, in our DFT code, in which at least one calculation stopped for want of memory: 478 s on 16 vCPUs (AMD EPYC).", "PBEsol Fermi sheets at 295 K, with their orbits in a magnetic field, in our DFT code (22 atoms): 314 s on 16 vCPUs (Intel Xeon).", "PBEsol Fermi sheets at 0 K, with their orbits in a magnetic field, in our DFT code (22 atoms): 209 s on 16 vCPUs (Intel Xeon).", "LAK Fermi sheets at 295 K, with their orbits in a magnetic field, in our DFT code, in which at least one calculation stopped for want of memory: 654 s on 16 vCPUs (Intel Xeon).", "LAK Fermi sheets at 295 K, with their orbits in a magnetic field, in our DFT code (22 atoms): 391 s on 16 vCPUs (Intel Xeon).", "LAK Fermi sheets at 0 K, with their orbits in a magnetic field, in our DFT code (22 atoms): 158 s on 16 vCPUs (AMD EPYC).", "HSE06 Fermi sheets at 295 K, with their orbits in a magnetic field, in our DFT code, in which at least one calculation stopped for want of memory: 689 s on 16 vCPUs (AMD EPYC).", "HSE06 Fermi sheets at 295 K, with their orbits in a magnetic field, in our DFT code (22 atoms): 270 s on 16 vCPUs (Intel Xeon).", "HSE06 Fermi sheets at 0 K, with their orbits in a magnetic field, in our DFT code (22 atoms): 423 s on 16 vCPUs (AMD EPYC).", "r²SCAN with spin–orbit coupling Fermi sheets at 295 K, with their orbits in a magnetic field, in our DFT code, in which at least one calculation stopped for want of memory, 2 runs: 785 to 823 s each on 16 vCPUs (AMD EPYC 9755, Intel Xeon).", "r²SCAN with spin–orbit coupling Fermi sheets at 295 K, with their orbits in a magnetic field, in our DFT code (22 atoms): 848 s on 32 vCPUs (Intel Xeon).", "r²SCAN with spin–orbit coupling Fermi sheets at 0 K, with their orbits in a magnetic field, in our DFT code, in which at least one calculation stopped for want of memory: 1,015 s on 16 vCPUs (Intel Xeon).", "r²SCAN with spin–orbit coupling Fermi sheets at 0 K, with their orbits in a magnetic field, in our DFT code (22 atoms): 606 s on 32 vCPUs (AMD EPYC).", "r²SCAN Fermi sheets at 295 K, for the sum over their triangles, in our DFT code (22 atoms): 1,251 s on 16 vCPUs (Intel Xeon).", "PBEsol Fermi sheets at 295 K, for the sum over their triangles, in our DFT code, in which at least one calculation stopped for want of memory: 655 s on 16 vCPUs (Intel Xeon).", "PBEsol Fermi sheets at 295 K, for the sum over their triangles, in our DFT code (22 atoms): 640 s on 32 vCPUs (AMD EPYC).", "LAK Fermi sheets at 295 K, for the sum over their triangles, in our DFT code (22 atoms): 1,346 s on 16 vCPUs (AMD EPYC).", "HSE06 Fermi sheets at 295 K, for the sum over their triangles, in our DFT code (22 atoms): 1,569 s on 16 vCPUs (AMD EPYC).", "r²SCAN with spin–orbit coupling Fermi sheets at 295 K, for the sum over their triangles, in our DFT code, in which at least one calculation stopped for want of memory: 350 s on 16 vCPUs (AMD EPYC).", "r²SCAN with spin–orbit coupling Fermi sheets at 295 K, for the sum over their triangles, in our DFT code, in which at least one calculation stopped for want of memory: 453 s on 32 vCPUs (AMD EPYC).", "r²SCAN with spin–orbit coupling Fermi sheets at 295 K, for the sum over their triangles, in our DFT code (22 atoms): 1,249 s on 32 vCPUs (AMD EPYC)."]}